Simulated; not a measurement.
{"material": "Hf0.5Zr0.5O2 with Y on 6.25% of the cation sites, Ga on 6.25% of the cation sites and compensating vacancies on 3.12% of the O sites, stress-free", "series": ["Hf0.5Zr0.5O2 with 2 X on cation sites, 2 Ga on cation sites and 2 anion vacancies, in a cell of 32 formula units, stress-free: the element X changes", "Hf0.5Zr0.5O2 with 2 Y on cation sites, 2 X on cation sites and 2 anion vacancies, in a cell of 32 formula units, stress-free: the element X changes", "Hf0.5Zr0.5O2 with n Y on cation sites, n Ga on cation sites and n anion vacancies, in a cell of 32 formula units, stress-free: the number n changes", "Fluorite oxides with 2 Y on cation sites, 2 Ga on cation sites and 2 anion vacancies, in a cell of 32 formula units, stress-free: the host changes"], "method": "Plane-wave PAW DFT in our DFT code, with static nuclei, in a neutral periodic cell of 32 formula units, Hf14Zr14Y2Ga2O62. Structures were searched with the learned potential PET-MAD, which also proposed the steps, and relaxed on r²SCAN+rVV10's forces at the k-point (¼, ¼, ¼). Values in r²SCAN, PBEsol and LDA are each relaxed again in that functional, on its own lattice, and HSE06's are single points on the r²SCAN+rVV10 structures. Energies, gaps and charges are taken on four k-points that include Γ, after a search for lower electronic states, which also tries spin in the main method, and in the others if the gap is narrow. A gap is between the last filled and the first empty level there, a defect's included. The smooth cutoff is centred at 570 eV, or 510 eV in HSE06. The cell's edges are free and its angles held. The polar phase's long axis is a, its polar and spacer layers alternate along b, and its polar axis is c. Space groups are those of the pure oxides. The starting state was tested for a plateau by relaxing its atoms further, towards 0.001 eV/Å, and then its cell if they moved, and any fall of over 0.5 meV per formula unit was kept. The reversed states and any minimum on a route weren't tested so. The cations are in one fixed quasi-random arrangement. Coordinations are Hoppe's effective ones, with their weighted bond lengths. The dopants' and vacancies' sites aren't searched again in the reversed state, so it can differ in energy. Uniform reversal is a climbing elastic band on which the rows of anions along c are held in step, as is the ions' net shift along a and b. The atoms are otherwise free. A barrier is its top over the starting state. That top wasn't tested for a second unstable direction, so a lower way may lie beside it. The polarisation is half the charge that a reversal moves along c, by Berry phases. Those phases, and the images' and the reversed state's energies, are at (¼, ¼, ¼). The steepest slope is the field along c at which the band's own path would run downhill throughout. Nothing is relaxed in a field, so it only estimates the intrinsic coercive field. Real films switch by nuclei and moving walls, at lower fields. The free path holds no atoms, and its barrier depends on the cell's size. It was searched with PET-MAD, on which its way between the saddles rests. The other methods have only the saddle that is highest in the main one.", "known_errors": ["The checks against measurements give mean differences, for r²SCAN+rVV10 unless another method is named. Our marks were set beforehand. A value's is in brackets, and changes between compositions or stresses have to be within 50% of their size, with 80% going the right way.", "The polarisation by the tetragonal route, against spontaneous ones inferred from Y-doped HfO2 films: 12% off on 3 values (mark 20%). This met our marks.", "That polarisation, against √3 times the remanent one of (111) HfO2 films with Ce, Y or Zr: 2.1 times as large on 5 values (mark 20%); the changes are 46% off; 2 of 2 go the right way. This missed our marks. A remanent value counts only the part of a film that is polar and switches.", "The steepest slope of a uniform reversal's energy against its polarisation, on the route where it's least, against the coercive fields along c of (111) HfO2 films with Ce, Y or Zr: 7.7 times as large on 5 values (mark 50%). This missed our marks. Films switch by nuclei and moving walls.", "Barriers have no measured values. Other dopants weren't checked, nor the effects of vacancies or strain.", "VASP's r²SCAN+rVV10 differs by 4% on 22 barriers (of 74 meV per formula unit on average).", "In undoped crystals, on 24 barriers (of 106 meV per formula unit on average), the differences from the RPA are 5% for r²SCAN+rVV10, 7% for r²SCAN, 5% for PBEsol, 9% for LDA and 12% for HSE06.", "The free path is searched twice, the second time harder, and the lower sound one is kept. ", "Our DFT code warns that the Berry phases' mesh is coarse, but 2×2×4 k-points changed 15 polarisations by 0.3% at most.", "Another quasi-random arrangement of the dopants changed 48 uniform barriers by 11% on average, and 37 meV per formula unit at most."], "doubts": ["Some of these results are doubtful; see the notes after them."], "starting_state": {"r²SCAN+rVV10": {"a_b_c_A": [5.252, 5.044, 5.094], "volume_per_cation_site_A3": 33.73, "by_element": {"Y": {"coordination": 6.6, "bond_A": 2.271, "bader_charge_e": 2.25}, "Hf": {"coordination": 6.6, "bond_A": 2.125, "bader_charge_e": 2.72}, "Zr": {"coordination": 6.5, "bond_A": 2.136, "bader_charge_e": 2.68}, "Ga": {"coordination": 5.1, "bond_A": 1.969, "bader_charge_e": 1.99}, "O": {"coordination": 3.3, "bond_A": 2.123, "bader_charge_e": -1.36}}, "mean_anion_shifts_from_fluorite_A": {"tetragonal_along_a": 0.342, "polar_along_c": 0.247, "antipolar_along_c": 0.259}}, "gap_eV": {"r²SCAN+rVV10": 4.01, "HSE06": 5.13}}, "uniform_reversal": {"by the tetragonal structure": {"motion": "The threefold oxygens go back through their fluorite sites, and the same layers end polar.", "barrier_meV_per_formula_unit": {"r²SCAN+rVV10": 44.6, "r²SCAN": 44.0, "HSE06": 40.2}, "polarisation_uC_per_cm2": {"r²SCAN+rVV10": 39.5, "r²SCAN": 38.9}, "steepest_slope_as_a_field_there_and_back_MV_per_cm": {"r²SCAN+rVV10": [7.7, 4.0], "r²SCAN": [6.8, 3.1]}, "reversed_state's_energy_meV_per_formula_unit": {"r²SCAN+rVV10": 42.1, "r²SCAN": 39.1}, "r²SCAN+rVV10": {"tetragonal_minimum": "a distorted one, in which only 67% of the Hf and Zr that could have eight bonds keep them", "anions'_mean_travel_against_the_cations_A": 0.437, "effective_charge_of_an_anion_over_that_travel_e": -1.96, "images": {"charge_switched_uC_per_cm2": [0.0, 4.8, 10.6, 16.2, 20.6, 28.5, 34.6, 41.8, 51.3, 60.6, 69.2, 73.4, 78.9], "energy_meV_per_formula_unit": [0.0, 3.4, 8.2, 11.6, 12.7, 8.4, 4.8, 10.3, 22.9, 37.6, 44.5, 43.6, 42.1], "largest_force_left_eV_per_A": 0.04}}, "top": {"r²SCAN+rVV10": {"a_b_c_A": [5.242, 5.076, 5.097], "volume_per_cation_site_A3": 33.9, "by_element": {"Y": {"coordination": 7.0, "bond_A": 2.285, "bader_charge_e": 2.26}, "Hf": {"coordination": 6.2, "bond_A": 2.117, "bader_charge_e": 2.73}, "Zr": {"coordination": 6.3, "bond_A": 2.129, "bader_charge_e": 2.68}, "Ga": {"coordination": 4.7, "bond_A": 1.934, "bader_charge_e": 1.99}, "O": {"coordination": 3.2, "bond_A": 2.118, "bader_charge_e": -1.36}}, "mean_anion_shifts_from_fluorite_A": {"tetragonal_along_a": 0.318, "polar_along_c": -0.133, "antipolar_along_c": -0.151}}, "gap_eV": {"r²SCAN+rVV10": 3.86, "HSE06": 4.99}}}, "with the layers changing roles": {"motion": "The spacer layers turn polar as the polar ones turn into spacers. Halfway is the Pbcn structure, or the tetragonal one where the antipolar shift vanishes.", "barrier_meV_per_formula_unit": {"r²SCAN+rVV10": 49.4, "r²SCAN": 41.7, "PBEsol": 47.4, "HSE06": 43.9}, "polarisation_uC_per_cm2": {"r²SCAN+rVV10": 38.8, "r²SCAN": 36.9, "PBEsol": 39.3}, "reversed_state's_energy_meV_per_formula_unit": {"r²SCAN+rVV10": 44.0, "r²SCAN": 39.5, "PBEsol": 41.5}, "no_field": "In r²SCAN+rVV10, r²SCAN and PBEsol the band takes another way, or is too irregular for one.", "antipolar_shift_near_halfway_A": {"r²SCAN+rVV10": 0.08, "r²SCAN": 0.09, "PBEsol": 0.09}, "r²SCAN+rVV10": {"anions'_mean_travel_against_the_cations_A": 0.43, "effective_charge_of_an_anion_over_that_travel_e": -1.96, "images": {"charge_switched_uC_per_cm2": [0.0, 6.7, 3.5, 6.1, 0.8, 6.4, 10.6, 16.0, 23.4, 32.4, 45.3, 53.2, 60.8, 65.0, 72.4, 77.7], "energy_meV_per_formula_unit": [0.0, 4.5, 1.6, 3.7, 0.1, 4.1, 9.0, 14.7, 19.2, 12.3, 28.8, 42.5, 48.7, 49.3, 46.0, 44.0], "largest_force_left_eV_per_A": 0.07}}, "top": {"r²SCAN+rVV10": {"a_b_c_A": [5.239, 5.085, 5.098], "volume_per_cation_site_A3": 33.96, "by_element": {"Y": {"coordination": 7.0, "bond_A": 2.287, "bader_charge_e": 2.26}, "Hf": {"coordination": 6.2, "bond_A": 2.113, "bader_charge_e": 2.73}, "Zr": {"coordination": 6.1, "bond_A": 2.123, "bader_charge_e": 2.68}, "Ga": {"coordination": 4.5, "bond_A": 1.932, "bader_charge_e": 1.99}, "O": {"coordination": 3.1, "bond_A": 2.114, "bader_charge_e": -1.36}}, "mean_anion_shifts_from_fluorite_A": {"tetragonal_along_a": 0.317, "polar_along_c": -0.106, "antipolar_along_c": 0.156}}, "gap_eV": {"r²SCAN+rVV10": 4.16, "HSE06": 5.28}}}, "across the cation planes": {"motion": "The threefold oxygens go on through a plane of cations, by the Pbcm structure. That moves charge the opposite way to the other two routes.", "barrier_meV_per_formula_unit": {"r²SCAN+rVV10": 145.3, "r²SCAN": 156.0, "PBEsol": 143.3, "LDA": 141.6, "HSE06": 170.2}, "polarisation_uC_per_cm2": {"r²SCAN+rVV10": 71.2, "r²SCAN": 72.1, "PBEsol": 70.8, "LDA": 72.4}, "steepest_slope_as_a_field_there_and_back_MV_per_cm": {"r²SCAN+rVV10": [18.0, 10.2], "r²SCAN": [19.0, 11.2], "PBEsol": [19.1, 10.7], "LDA": [19.4, 10.9]}, "reversed_state's_energy_meV_per_formula_unit": {"r²SCAN+rVV10": 48.9, "r²SCAN": 47.3, "PBEsol": 45.2, "LDA": 48.4}, "r²SCAN+rVV10": {"anions'_mean_travel_against_the_cations_A": 0.761, "effective_charge_of_an_anion_over_that_travel_e": -2.03, "images": {"charge_switched_uC_per_cm2": [0.0, 7.3, 18.1, 33.1, 51.3, 72.2, 93.1, 110.3, 124.1, 134.4, 142.5], "energy_meV_per_formula_unit": [0.0, 7.6, 40.2, 94.7, 135.3, 145.1, 135.8, 107.1, 77.9, 56.5, 48.9], "largest_force_left_eV_per_A": 0.04}}, "top": {"r²SCAN+rVV10": {"a_b_c_A": [5.273, 4.978, 5.035], "volume_per_cation_site_A3": 33.04, "by_element": {"Y": {"coordination": 6.8, "bond_A": 2.302, "bader_charge_e": 2.24}, "Hf": {"coordination": 6.4, "bond_A": 2.13, "bader_charge_e": 2.71}, "Zr": {"coordination": 6.1, "bond_A": 2.117, "bader_charge_e": 2.66}, "Ga": {"coordination": 4.8, "bond_A": 1.949, "bader_charge_e": 1.98}, "O": {"coordination": 3.1, "bond_A": 2.108, "bader_charge_e": -1.35}}, "mean_anion_shifts_from_fluorite_A": {"tetragonal_along_a": 0.379, "polar_along_c": 0.618, "antipolar_along_c": 0.637}}, "gap_eV": {"r²SCAN+rVV10": 4.04, "HSE06": 5.18}}}}, "easiest_uniform_route": {"r²SCAN+rVV10": "by the tetragonal structure", "r²SCAN": "with the layers changing roles", "HSE06": "by the tetragonal structure"}, "lowest_free_path_found": {"search": "PET-MAD relaxed 14 paths, towards 3 reversed states. The one that was kept, by its r²SCAN+rVV10 top, began as the route with the layers changing roles, taken as a moving front. It has 1 high summit in PET-MAD, of which r²SCAN+rVV10 refined 1.", "barrier_meV_per_formula_unit": {"r²SCAN+rVV10": 44.4, "r²SCAN": 40.1, "PBEsol": 42.0, "HSE06": 37.8}, "r²SCAN+rVV10": {"barrier_eV_per_cell": 1.42, "barrier_over_the_lowest_uniform_one": 1.0, "rows_of_oxygen_at_the_top": {"under a fifth of the way": 0, "on their way": 2, "over four fifths of the way": 14}}, "top": {"r²SCAN+rVV10": {"a_b_c_A": [5.253, 5.079, 5.103], "volume_per_cation_site_A3": 34.04, "by_element": {"Y": {"coordination": 6.8, "bond_A": 2.28, "bader_charge_e": 2.25}, "Hf": {"coordination": 6.4, "bond_A": 2.12, "bader_charge_e": 2.73}, "Zr": {"coordination": 6.1, "bond_A": 2.12, "bader_charge_e": 2.68}, "Ga": {"coordination": 4.5, "bond_A": 1.928, "bader_charge_e": 1.99}, "O": {"coordination": 3.2, "bond_A": 2.115, "bader_charge_e": -1.36}}, "mean_anion_shifts_from_fluorite_A": {"tetragonal_along_a": 0.345, "polar_along_c": -0.157, "antipolar_along_c": 0.213}}, "gap_eV": {"r²SCAN+rVV10": 4.13, "HSE06": 5.24}}}, "changes": {"from": "Hf0.5Zr0.5O2, stress-free", "the barrier to uniform reversal by the tetragonal structure, in meV per formula unit": {"r²SCAN+rVV10": -17.6, "r²SCAN": -17.1, "HSE06": -19.2, "methods_agree_on_the_sign": "yes among these, but there is no value in PBEsol and LDA"}, "the barrier to uniform reversal with the layers changing roles, in meV per formula unit": "Not compared, as the two cases' bands pass by different structures halfway.", "the barrier to uniform reversal across the cation planes, in meV per formula unit": {"r²SCAN+rVV10": -2.9, "r²SCAN": -5.8, "PBEsol": -9.1, "LDA": -6.7, "HSE06": -11.3, "methods_agree_on_the_sign": "yes"}, "the barrier on the lowest free path found, in meV per formula unit": {"methods_agree_on_the_sign": "yes among these, but there is no value in LDA", "note": "The two paths lead to different reversed states, by different routes, which the methods can rank differently."}, "the polarisation that reverses by the tetragonal structure, in μC/cm²": {"r²SCAN": -13.1, "methods_agree_on_the_sign": "yes among these, but there is no value in PBEsol and LDA"}, "the polarisation that reverses across the cation planes, in μC/cm²": {"r²SCAN+rVV10": 3.9, "r²SCAN": 3.6, "PBEsol": 3.8, "LDA": 5.7, "methods_agree_on_the_sign": "yes"}}, "r²SCAN+rVV10_structure_at_the_top_by_the_tetragonal_structure": {"cell_A": [[10.483, 0.0, 0.0], [0.0, 10.152, 0.0], [0.0, 0.0, 10.193]], "fractional_positions": {"Y": "0.9917 0.0085 0.0286; 0.4930 0.4977 0.5183", "Hf": "0.9966 0.0140 0.5251; 0.0142 0.2570 0.7696; 0.9830 0.5108 0.5246; 0.0072 0.7475 0.2772; 0.2376 0.2696 0.4989; 0.2380 0.7339 0.5110; 0.5139 0.2510 0.2797; 0.5112 0.2344 0.7754; 0.4880 0.5088 0.0231; 0.4998 0.7473 0.2798; 0.7677 0.0047 0.7806; 0.7383 0.2462 0.0277; 0.7421 0.2480 0.5322; 0.7320 0.7499 0.0261", "Zr": "0.0058 0.2559 0.2707; 0.9873 0.5108 0.0321; 0.0230 0.7458 0.7772; 0.2575 0.0098 0.2791; 0.2379 0.0186 0.7727; 0.2422 0.2490 0.0227; 0.2669 0.5089 0.7777; 0.2404 0.7348 0.0422; 0.4984 0.0150 0.0422; 0.5124 0.0017 0.5185; 0.7663 0.0105 0.2798; 0.7538 0.5119 0.2740; 0.7648 0.5080 0.7828; 0.7427 0.7523 0.5256", "Ga": "0.2679 0.4967 0.2633; 0.5361 0.7157 0.7477", "O": "0.1484 0.1175 0.1501; 0.1077 0.1275 0.3935; 0.1502 0.1314 0.6359; 0.1111 0.1217 0.8865; 0.0715 0.3438 0.0995; 0.1581 0.3770 0.3537; 0.0781 0.3604 0.6053; 0.1754 0.3548 0.8594; 0.1404 0.6007 0.1681; 0.0927 0.6386 0.4192; 0.1462 0.6154 0.6537; 0.1089 0.6198 0.9093; 0.0891 0.8442 0.1258; 0.1616 0.8674 0.3773; 0.1180 0.8776 0.6339; 0.2003 0.8535 0.8750; 0.3945 0.1428 0.1598; 0.3612 0.1237 0.4148; 0.4058 0.0772 0.6719; 0.3589 0.1105 0.9116; 0.3249 0.4059 0.1086; 0.3954 0.3733 0.3658; 0.3313 0.3869 0.6239; 0.4238 0.3834 0.8697; 0.3945 0.6401 0.1509; 0.3419 0.6195 0.3892; 0.3899 0.6598 0.6540; 0.3559 0.6265 0.9113; 0.3395 0.8980 0.1233; 0.4015 0.8705 0.4061; 0.6389 0.1127 0.1510; 0.6153 0.1261 0.4003; 0.6548 0.1052 0.6486; 0.6088 0.1190 0.9044; 0.5788 0.3557 0.1238; 0.6599 0.3693 0.3809; 0.5813 0.3335 0.6239; 0.6727 0.3580 0.8718; 0.6375 0.6121 0.1392; 0.6078 0.6304 0.3901; 0.6532 0.6098 0.6438; 0.6032 0.6205 0.8905; 0.5792 0.8557 0.1307; 0.6548 0.8784 0.3862; 0.5790 0.8497 0.6314; 0.6587 0.8708 0.8813; 0.8801 0.1484 0.1539; 0.8623 0.1418 0.4033; 0.9008 0.1436 0.6467; 0.8564 0.1481 0.8943; 0.8258 0.4038 0.1131; 0.9121 0.4044 0.3647; 0.8293 0.4035 0.6181; 0.9291 0.4100 0.8604; 0.8882 0.6430 0.1508; 0.8508 0.6426 0.3965; 0.8998 0.6490 0.6478; 0.8562 0.6463 0.9014; 0.8263 0.8947 0.1238; 0.9183 0.9007 0.3706; 0.8383 0.9049 0.6128; 0.9265 0.8987 0.8527"}}, "notes_on_the_results": {"doubts": ["In PBEsol, the reversed state of the route by the tetragonal structure relaxed to a structure nearer to the tetragonal phase. It ended 0.25 Å rms from the pure tetragonal phase, with 0 atoms over 0.7 Å from its sites, and 15% of the way to the polar phase.", "In LDA, the reversed state of the route by the tetragonal structure relaxed to a structure nearer to the tetragonal phase. It ended 0.23 Å rms from the pure tetragonal phase, with 0 atoms over 0.7 Å from its sites, and 13% of the way to the monoclinic phase.", "In LDA, the reversed state of the route with the layers changing roles relaxed to a structure nearer to the tetragonal phase. It ended 0.25 Å rms from the pure tetragonal phase, with 1 atom over 0.7 Å from its sites, and 14% of the way to the polar phase.", "In r²SCAN the band with the layers changing roles turns sharply at its highest image, which thus wasn't climbing when the band ended. So that barrier is only that image's height, and may be no saddle's.", "In LDA no saddle was found near the free path's top, so it has no value there."]}, "run_times": ["tighter r²SCAN+rVV10 relaxations of the phases in our DFT code, 12 runs (94 atoms): 50 to 196 s each on 8 vCPUs (AMD EPYC, Intel Xeon).", "one route's r²SCAN+rVV10 relaxations and elastic bands in our DFT code, with starts and steps from PET-MAD, 4 runs (94 atoms): 588 to 3,281 s each on 8 vCPUs (AMD EPYC, Intel Xeon).", "a search for paths with PET-MAD, and its r²SCAN+rVV10 saddles in our DFT code, 2 runs (94 atoms): 1,296 to 1,522 s each on 16 vCPUs (Intel Xeon).", "r²SCAN+rVV10 single points in our DFT code, with a search for lower electronic states and Bader charges (94 atoms): 1,597 s on 8 vCPUs (Intel Xeon).", "the phases, bands and saddle relaxed again in r²SCAN, in our DFT code, with steps from PET-MAD (94 atoms): 4,032 s on 8 vCPUs (Intel Xeon).", "tighter r²SCAN relaxations of the phases in our DFT code (94 atoms): 397 s on 8 vCPUs (AMD EPYC).", "r²SCAN single points in our DFT code, with a search for lower electronic states (94 atoms): 748 s on 8 vCPUs (AMD EPYC).", "the phases, bands and saddle relaxed again in PBEsol, in our DFT code, with steps from PET-MAD (94 atoms): 1,370 s on 8 vCPUs (Intel Xeon).", "tighter PBEsol relaxations of the phases in our DFT code (94 atoms): 693 s on 8 vCPUs (Intel Xeon).", "PBEsol single points in our DFT code, with a search for lower electronic states (94 atoms): 186 s on 8 vCPUs (Intel Xeon).", "the phases, bands and saddle relaxed again in LDA, in our DFT code, with steps from PET-MAD (94 atoms): 2,132 s on 8 vCPUs (Intel Xeon).", "tighter LDA relaxations of the phases in our DFT code (94 atoms): 258 s on 8 vCPUs (AMD EPYC).", "LDA single points in our DFT code, with a search for lower electronic states (94 atoms): 149 s on 8 vCPUs (Intel Xeon).", "HSE06 single points in our DFT code, with a search for lower electronic states (94 atoms): 2,592 s on 16 vCPUs (AMD EPYC).", "r²SCAN+rVV10 single points in our DFT code, with a search for lower electronic states and Berry phases (94 atoms): 2,716 s on 8 vCPUs (Intel Xeon).", "r²SCAN single points in our DFT code, with a search for lower electronic states and Berry phases (94 atoms): 3,648 s on 8 vCPUs (Intel Xeon).", "PBEsol single points in our DFT code, with a search for lower electronic states and Berry phases (94 atoms): 681 s on 8 vCPUs (Intel Xeon).", "LDA single points in our DFT code, with a search for lower electronic states and Berry phases (94 atoms): 191 s on 8 vCPUs (Intel Xeon).", "r²SCAN+rVV10 single points in our DFT code, with a search for lower electronic states, 2 runs (94 atoms): 298 to 644 s each on 8 vCPUs (Intel Xeon).", "HSE06 single points in our DFT code, with a search for lower electronic states, 2 runs (94 atoms): 14 s each on one H100."]}